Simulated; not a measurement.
{"formula": "CuMo6Se6", "space_group": "C2/m", "property": "electric field gradients and quadrupole couplings", "method": {"name": "r²SCAN+rVV10", "program": "dft", "known_error": "In our tests on 74 crystals, 83 quadrupole couplings of various elements lay typically 10% from the measured ones, and within 25% four times in five, though small ones can be far off."}, "notes": ["The gradients are for atoms at rest. Vzz is the tensor's principal value of largest size. A coupling is the size of eQVzz/h, for the isotope's tabulated quadrupole moment Q (Stone, IAEA, INDC(NDS)-0833, 2021). A site's number counts its element's sites in the structure's order."], "caution": "Some of these results are doubtful; see the notes after them.", "values": {"sites": {"Cu": {"Vzz_1e21_V_per_m2": -4.07, "asymmetry": 0.92, "Vzz_axis": "at 14° to its shortest bond (to Se)", "isotope": "63Cu", "quadrupole_coupling_size_MHz": 21.6, "highest_NQR_line_MHz": 12.3}, "Mo1": {"Vzz_1e21_V_per_m2": -4.96, "asymmetry": 0.21, "isotope": "95Mo", "quadrupole_coupling_size_MHz": 2.64, "highest_NQR_line_MHz": 0.784}, "Mo2": {"Vzz_1e21_V_per_m2": 6.38, "asymmetry": 0.65, "isotope": "95Mo", "quadrupole_coupling_size_MHz": 3.39, "highest_NQR_line_MHz": 0.952}, "Mo3": {"Vzz_1e21_V_per_m2": -6.45, "asymmetry": 0.33, "isotope": "95Mo", "quadrupole_coupling_size_MHz": 3.43, "highest_NQR_line_MHz": 1.01}, "Se1": {"Vzz_1e21_V_per_m2": 5.7, "asymmetry": 0.45}, "Se2": {"Vzz_1e21_V_per_m2": -6.18, "asymmetry": 0.33}, "Se3": {"Vzz_1e21_V_per_m2": -6.47, "asymmetry": 0.57}}}, "structure": {"cell": {"a": 16.432, "b": 4.46, "c": 8.74, "beta": 121.76}, "sites": [["Cu", "2a", 0, 0, 0], ["Mo", "4i", 0.1416, 0, 0.3734], ["Mo", "4i", 0.2944, 0, 0.7048], ["Mo", "4i", 0.3154, 0, 0.4231], ["Se", "4i", 0.1241, 0, 0.6526], ["Se", "4i", 0.1648, 0, 0.0908], ["Se", "4i", 0.4657, 0, 0.7465]], "relaxed_in": "r²SCAN+rVV10", "starting_structure": "a guess, made by putting other elements into a known structure and scaling its cell"}, "ground_state": {"method": "r²SCAN+rVV10", "program": "dft", "energy_above_hull_meV_per_atom": 83, "magnetic_order": "none"}, "notes_on_the_results": {"notes": ["By Löwdin's projections, Cu's d orbitals hold 9.78 electrons, and dxy + dx²−y² − (dxz + dyz)/2 − dz² is +0.10, with z along the axis of Vzz. These counts move charge from anions to cations, so they compare only between sites with like neighbours, and to about 0.03 electron. A positive imbalance makes Vzz more positive, but uneven p orbitals, which aren't counted, often outweigh it.", "At Mo1, Mo2, Mo3, Se1, Se2 and Se3, a coarser mesh of k-points may change the gradient by up to a quarter, or by 0.04 × 10²¹ V/m² where it is small.", "Where the asymmetry is near 1, Vzz's sign and axis say little."]}, "run_times": {"this_property": ["r²SCAN+rVV10 single point with electric field gradients, 2 runs (13 atoms): 31 s (768 k-points) and 43 s (400 k-points) on 16 vCPUs.", "r²SCAN+rVV10 single point (13 atoms, 400 k-points): 20 s on 16 vCPUs (AMD EPYC).", "Together these used 25 vCPU-minutes."]}}